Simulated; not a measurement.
{"formula": "Te", "space_group": "R-3", "property": "phonon spectrum", "method": {"name": "harmonic phonons by finite displacements in r²SCAN+rVV10", "program": "The DFT code for the forces and phonopy 4.13 for the interpolation, with our own scripts for the force constants and sums", "known_error": "In our tests of r²SCAN on insulators without moments, the highest optical frequency at Γ, without any longitudinal shift, was typically 1.3% from the measured one (91 crystals) and the entropy at 298 K 1.2% (62), with nine in ten within about 6 and 4%, but one soft polar mode was 30% too low."}, "notes": ["The force constants are from frozen waves at 4 distinct wavevectors, on a superlattice that is at least 9 Å across.", "The zone's boundary is listed only where a wave doubles the cell.", "The sums over the modes are given whether or not the crystal survives to each temperature, and leave out anharmonicity and thermal expansion.", "An element's Born charges are left out, though with three or more atoms in the cell they can raise longitudinal modes near Γ.", "The low modes, which move whole molecules or free atoms against one another, weren't tested against measurement.", "An instability between the calculated wavevectors could be missed, as could a weak one to a uniform strain.", "The Debye temperature is that of a Debye spectrum with the same mean frequency, and can lie far from the usual one, which rests on the sound waves.", "The dispersion's lines are in the reciprocal axes of the conventional cell, and run from Γ up to the wave that doubles the primitive cell. A point with * is interpolated, which is least sure for the lowest branches, and can make a real mode imaginary. On a superlattice under 10 Å across, a low mode with * can be off by half or more, as one was in our test of HfVGe.", "Wavevectors q are in the reciprocal axes of the conventional cell. After ≡ comes the shortest equivalent one.", "The values leave out spin–orbit coupling.", "The remaining notes are on the crystal's structure and ground state.", "Without spin–orbit coupling, a narrow gap in r²SCAN+rVV10 of a compound of Sb, Te, Hg or Tl can be too wide as well as too narrow."], "caution": "Some of these results are doubtful; see the notes after them.", "values": {"has_imaginary_modes": false, "highest_frequency_cm-1": 160, "optical_frequencies_at_gamma_cm-1": [65, 65, 66, 77, 77, 79, 83, 83, 104, 115, 127, 129, 129, 131, 131], "frequencies_at_zone_boundary_cm-1": {"q = (1/2, 0, 1/2)": [29, 40, 42, 44, 59, 59, 64, 74, 87, 88, 90, 97, 118, 124, 129, 135, 145, 147], "q = (0, 1/2, 1) ≡ (1/2, 1/2, 0)": [36, 39, 44, 48, 50, 68, 68, 71, 83, 84, 93, 96, 120, 127, 131, 136, 151, 153], "q = (0, 0, 3/2) ≡ (0, 1, 1/2)": [37, 40, 40, 55, 60, 60, 69, 69, 78, 78, 88, 97, 124, 125, 125, 147, 147, 160]}, "dispersion_cm-1": {"(ζ, 0, 0)": {"ζ = 0": [0, 0, 0, 65, 65, 66, 77, 77, 79, 83, 83, 104, 115, 127, 129, 129, 131, 131], "ζ = 3/8*": [13, 24, 33, 58, 62, 62, 72, 74, 77, 87, 89, 101, 119, 125, 128, 132, 140, 142], "ζ = 3/4*": [28, 34, 45, 49, 61, 65, 66, 72, 83, 86, 90, 97, 123, 129, 131, 137, 146, 154], "ζ = 9/8*": [33, 38, 39, 46, 61, 65, 70, 72, 84, 85, 87, 97, 123, 130, 132, 139, 145, 156], "ζ = 3/2": [36, 39, 44, 48, 50, 68, 68, 71, 83, 84, 93, 96, 120, 127, 131, 136, 151, 153]}, "(ζ, ζ, 0)": {"ζ = 0": [0, 0, 0, 65, 65, 66, 77, 77, 79, 83, 83, 104, 115, 127, 129, 129, 131, 131], "ζ = 1/6*": [15, 16, 26, 61, 63, 64, 73, 75, 76, 87, 88, 102, 118, 125, 129, 130, 138, 139], "ζ = 1/4*": [22, 23, 37, 58, 59, 61, 71, 74, 78, 88, 90, 100, 120, 124, 130, 132, 142, 144], "ζ = 1/3*": [29, 29, 45, 54, 55, 60, 70, 73, 80, 88, 91, 98, 120, 125, 130, 134, 147, 149], "ζ = 1/2": [36, 39, 44, 48, 50, 68, 68, 71, 83, 84, 93, 96, 120, 127, 131, 136, 151, 153]}, "(0, 0, ζ)": {"ζ = 0": [0, 0, 0, 65, 65, 66, 77, 77, 79, 83, 83, 104, 115, 127, 129, 129, 131, 131], "ζ = 3/8*": [35, 35, 36, 51, 51, 59, 74, 74, 78, 87, 87, 106, 117, 127, 127, 128, 140, 140], "ζ = 3/4*": [36, 36, 36, 46, 60, 60, 71, 71, 86, 87, 87, 99, 120, 131, 131, 143, 143, 147], "ζ = 9/8*": [37, 37, 38, 47, 64, 64, 71, 71, 83, 83, 85, 98, 124, 129, 129, 143, 143, 158], "ζ = 3/2": [37, 40, 40, 55, 60, 60, 69, 69, 78, 78, 88, 97, 124, 125, 125, 147, 147, 160]}}, "density_of_states": {"bin_width_cm-1": 10, "percent_of_modes": [0, 1, 3, 8, 8, 7, 11, 8, 12, 7, 1, 2, 12, 8, 8, 3]}, "mean_frequency_cm-1": 87, "debye_temperature_of_the_mean_frequency_K": 168, "widest_gap_cm-1": 9, "branch_groups": [{"branches": 12, "range_cm-1": [0, 106]}, {"branches": 6, "range_cm-1": [115, 160]}], "zero_point_energy_meV_per_atom": 16.3, "vibrational_free_energy_meV_per_atom": {"50 K": 14, "100 K": 5, "200 K": -29, "298 K": -75, "600 K": -260, "1000 K": -565}, "vibrational_entropy_J_per_K_mol_atoms": {"50 K": 10.9, "100 K": 23.9, "200 K": 39.8, "298 K": 49.5, "600 K": 66.8, "1000 K": 79.5}, "isochoric_heat_capacity_J_per_K_mol_atoms": {"50 K": 15.2, "100 K": 21.5, "200 K": 24.0, "298 K": 24.5, "600 K": 24.8, "1000 K": 24.9}, "isochoric_specific_heat_at_298_K_J_per_g_K": 0.192, "mean_on_site_force_constant_N_per_m": {"Te": 68}, "rms_displacement_along_one_axis_at_298_K_Å": {"Te": 0.135}, "rms_displacement_along_one_axis_at_0_K_Å": {"Te": 0.044}, "rms_displacement_by_axis_at_298_K_Å": {"Te": {"c": 0.144, "perpendicular to c": 0.13}}}, "measured": ["Measured on Te (P3121): Debye temperature 152 K (compiled low-temperature limit).", "Measured on Te (P3121): Debye temperature 153 K (low temperature limit).", "Measured on Te (hexagonal, P3121): heat capacity 25.1 J/(mol K) (298 K).", "Measured on Te (hexagonal, P3121): heat capacity 25.6 J/(mol K) (298 K).", "Measured on Te (P3121): heat capacity 25.8 J/(mol K).", "Measured on Te (P3221): highest zone-centre phonon 142 cm⁻¹ (Raman).", "Measured on Te (P3221): highest zone-centre phonon 141 cm⁻¹ (Raman at room temperature).", "Measured on Te (P3121): highest zone-centre phonon 141.2 cm⁻¹ (powder, Raman).", "Measured on Te (trigonal, P3121): standard entropy 49.7 J/(mol K) (298 K).", "Measured on Te (P3121): standard entropy 50 J/(mol K) (298 K).", "Measured on Te (P3121): standard entropy 50 J/(mol K), or 50 J/(K·mol of atoms) (298 K)."], "structure": {"cell": {"a": 12.228, "c": 4.813}, "sites": [["Te", "18f", 0.0377, 0.2191, 0.1476]], "relaxed_in": "r²SCAN+rVV10", "starting_structure": "a calculated one from the Alexandria database"}, "ground_state": {"method": "r²SCAN+rVV10", "program": "dft", "energy_above_hull_meV_per_atom": 27, "magnetic_order": "none"}, "notes_on_the_results": {"notes": ["The displacements are rough, since they rest on long waves that slide layers, chains or molecules past one another.", "The remaining notes are on the crystal's structure and ground state.", "The crystal lies 27 meV per atom above another structure of this formula, a measured one (COD 9008580) in space group P3_221, whose strongest bonds, judged by their lengths, form chains."]}, "run_times": {"this_property": ["r²SCAN+rVV10 single point, 28 runs: from 15 s (6 atoms, 288 k-points) to 48 s (12 atoms, 144 k-points) on 16 vCPUs (AMD EPYC), summing to 13 min.", "phonopy, phonon spectrum and thermal properties from given force constants (6 atoms): 1 s on 4 vCPUs (Intel Xeon).", "phonopy, phonon density of states from given force constants (6 atoms): 1 s on 4 vCPUs (Intel Xeon).", "phonopy, phonon dispersion from given force constants (6 atoms): 1 s on 4 vCPUs (Intel Xeon).", "Together these used 3.6 vCPU-hours."]}}